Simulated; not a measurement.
{"film": "amorphous In–Ga–Zn oxide (In:Ga:Zn = 1:3:2)", "defect": "an oxygen vacancy", "method": "Plane-wave PAW DFT in VASP 6.6.1, with the potentials In_d, Ga_d_GW, Zn, O and H, at 450 eV, in a periodic amorphous cell of about 72 metal atoms, made self-consistent at the one k-point (¼, ¼, ¼). Each run begins with a rough one in PBEsol, which in a charged cell gives a BRMIX warning, as it starts from neutral atoms. Every run is a single point at a structure that r²SCAN relaxed in our DFT code, in a cell that a learned potential had quenched. A defect's structure is a minimum from a search about one site. It needn't be the lowest there, nor its charge the stable one. The cell has one defect for about 100 O, and a uniform background cancels any charge. Its O are matched to the perfect film's by the least movement, which also names any vacant site, and a distance from the defect is from the nearest of that site and its H. The O K edge is the absorption of X-rays by one O's 1s electron, in the dipole approximation, as the mean of three polarisations. The cell is made self-consistent, without spin, with a whole 1s electron or half of one taken from that O and from the cell, in the meta-GGA r²SCAN or LAK. With that density held, the empty levels are found at four special k-points. A line's energy is its level, plus the cost in total energy of the whole hole in the same functional, plus one constant for each method, which puts crystalline ZnO's highest peak at 537.6 eV, the median of seven published spectra, which span 1.1 eV. Lines are Gaussians, 1 eV wide at half height, and there are no vibrations or excitations of a second electron. Everything is for 528 to 548 eV. The edge is where the cross-section first reaches 0.25 Mb, the mean energy is weighted by it, and a peak is a maximum that stands out by 3% of the highest. An initial-state shift is the depth of r²SCAN's 1s level with no hole, less the mean in the perfect cell. For that, the levels of the half of the atoms that lie furthest from the defect are aligned with the perfect cell's. The O is the hydroxyl's, or at a vacancy the one within 4 Å whose level the vacancy changes most, up or down. It's compared with the O at the same site of the perfect film. A film's spectrum would be the mean over all its O. The initial-state shifts aren't corrected for the charged defect's periodic images or background. In, Ga and Zn count as bonded to O within 2.65, 2.35 and 2.5 Å, and to H within 2.45, 2.2 and 2.25, and H to O within 1.3.", "film's_making": "The film is modelled by 8 cubic, periodic and stoichiometric cells of 168 atoms, with no surface and no hydrogen of their own. A learned potential cooled each from a melt, at 10 K/ps from 1,900 to 700 K, at no pressure. r²SCAN relaxed the cells to zero pressure, though a cube keeps a shear stress of about 1 GPa, and aged them: it put a vacancy (neutral, and +2) or a proton at each O, or a hydride beside each metal atom, relaxed, undid that and relaxed again, and kept any form that was over 0.04 eV lower with no O–O or metal–metal bond. A wider search can still find lower ones. A sputtered or ALD film isn't made so, and its structure may differ.", "known_errors": "At three sites in r²SCAN with a whole hole, a 3×3×3 mesh in place of the four k-points changed the cross-section by 1% on average, and moved the edge and peaks by at most 0.1 eV, though a faint peak can come or go. No larger cell was tried, and no second code has repeated a spectrum.", "lab_check": "Six measured peaks of crystalline β-Ga₂O₃, In₂O₃ and Mg(OH)₂ were compared with our nearest ones. On the scale that we had fixed beforehand, from the highest peaks of ZnO and MgO, r²SCAN's with a whole hole were 1.0 eV off on average, or 30% of the peaks' spacing, which misses our bar of 15%. That matched different peaks of MgO, so after seeing the spectra we set the scale here on ZnO alone. On it the miss is 0.5 eV (15%) with a whole hole in either functional, which is no fresh test. Half a hole does as well on the oxides, but gives no separate first peak in the hydroxide. The heights weren't checked, and we found no measured spectrum of a film like these or of a defect.", "series": "O K edges: oxygen vacancies in amorphous In–Ga–Zn oxide (In:Ga:Zn = 1:3:2)", "cell": {"name": "cell 5, site 98", "atoms_with_no_defect": "In12 Ga36 Zn24 O96", "side_Å": 12.89, "film's_density_g/cm³": 5.48}, "charge": "+2", "metals_about_the_vacant_site_in_the_perfect_film": "InGaZn2", "atoms_within_4_Å_of_the_defect_or_described_below,_by_their_numbers_in_this_cell,_xyz_in_Å": "the vacant site: 0.00 0.00 0.00; O 114: -1.58 0.13 0.77; Ga 20: -0.89 1.78 0.06; Zn 60: -0.01 -0.62 2.05; Zn 62: -1.82 -1.75 0.14; O 90: 1.07 1.83 1.42; In 5: 1.75 0.74 -1.89; O 79: 0.51 2.39 -1.13; O 158: 0.05 0.11 -2.81; O 152: 1.88 -0.93 2.07; O 150: -1.15 -2.35 -1.57; O 118: -0.95 -2.35 1.74; O 83: -2.02 2.24 -1.39; O 98: 3.26 0.80 -0.50; O 75: -1.44 2.89 1.38; Ga 47: -0.46 -1.59 -3.13; Zn 63: 2.52 0.85 2.48; Ga 13: -3.16 0.24 1.88; O 102: -0.48 0.53 3.63; Zn 50: 1.44 3.49 0.31; O 146: 2.80 -1.16 -2.35; In 10: -0.08 2.58 2.97", "about_this_form": ["A wider search in r²SCAN has since found a lower form at this site and charge.", "The film doesn't go back once this defect is undone, so its changes include a lasting rearrangement."], "O": "atom 114", "is": "the most changed O within 4 Å", "neighbours_(and_how_many_O_each_metal_has)": "Ga at 1.93 Å (4 O), Ga at 1.93 Å (4 O), Zn at 1.99 Å (4 O), Zn at 2.16 Å (4 O)", "from_the_defect_Å": 1.76, "in_the_perfect_film": "Ga at 1.82 Å (4 O), Zn at 1.94 Å (5 O), Ga at 1.97 Å (5 O)", "moved_from_there_Å": 1.08, "initial-state_shift_in_r²SCAN_eV": 1.05, "of_which_the_change_from_the_perfect_film_eV": 1.49, "absorption_in_the_perfect_film": {"cross-section_in_Mb_at_every_0.5_eV_from_528_eV": {"r²SCAN, whole hole": "0.00 0.00 0.00 0.00 0.00 0.01 0.03 0.07 0.16 0.27 0.46 0.69 0.89 1.09 1.28 1.13 0.88 0.77 0.68 0.65 0.63 0.60 0.64 0.65 0.64 0.62 0.61 0.54 0.44 0.38 0.34 0.34 0.38 0.44 0.45 0.42 0.40 0.39 0.36 0.34 0.35", "r²SCAN, half a hole": "0.00 0.00 0.00 0.00 0.00 0.02 0.05 0.10 0.15 0.22 0.36 0.54 0.72 0.97 1.19 1.18 1.12 1.03 0.90 0.78 0.71 0.75 0.79 0.80 0.78 0.83 0.86 0.71 0.56 0.46 0.41 0.44 0.51 0.56 0.53 0.49 0.47 0.44 0.40 0.39 0.39", "LAK, whole hole": "0.00 0.00 0.00 0.00 0.00 0.01 0.03 0.08 0.17 0.29 0.50 0.71 0.87 1.06 1.23 1.09 0.86 0.72 0.64 0.62 0.61 0.59 0.62 0.62 0.60 0.59 0.59 0.53 0.43 0.36 0.33 0.34 0.38 0.44 0.44 0.41 0.39 0.38 0.35 0.33 0.35"}, "peaks_in_eV_(and_Mb)": {"r²SCAN, whole hole": "535.0 (1.29), 539.5 (0.65), 544.8 (0.45)", "r²SCAN, half a hole": "535.2 (1.21), 540.8 (0.87), 544.5 (0.56)", "LAK, whole hole": "535.0 (1.23), 539.3 (0.63), 544.8 (0.45)"}, "edge_eV": {"r²SCAN, whole hole": 532.41, "r²SCAN, half a hole": 532.62, "LAK, whole hole": 532.34}, "mean_energy_eV": {"r²SCAN, whole hole": 538.8, "r²SCAN, half a hole": 539.19, "LAK, whole hole": 538.77}}, "absorption_with_the_defect": {"cross-section_in_Mb_at_every_0.5_eV_from_528_eV": {"r²SCAN, whole hole": "0.00 0.00 0.00 0.00 0.00 0.00 0.00 0.00 0.02 0.10 0.34 0.71 1.05 1.33 1.69 1.71 1.17 0.68 0.55 0.64 0.70 0.64 0.53 0.49 0.47 0.47 0.41 0.35 0.36 0.38 0.38 0.40 0.42 0.43 0.44 0.43 0.41 0.38 0.38 0.41 0.41", "r²SCAN, half a hole": "0.00 0.00 0.00 0.00 0.00 0.00 0.00 0.01 0.06 0.15 0.29 0.46 0.65 0.98 1.62 2.09 1.62 0.97 0.86 0.92 0.93 0.79 0.70 0.66 0.64 0.58 0.48 0.46 0.48 0.46 0.46 0.48 0.53 0.55 0.51 0.48 0.46 0.44 0.47 0.46 0.44", "LAK, whole hole": "0.00 0.00 0.00 0.00 0.00 0.00 0.00 0.01 0.03 0.14 0.42 0.80 1.07 1.32 1.63 1.55 1.06 0.66 0.56 0.62 0.66 0.59 0.48 0.46 0.44 0.43 0.38 0.33 0.35 0.36 0.37 0.39 0.41 0.43 0.45 0.44 0.40 0.37 0.37 0.40 0.40"}, "peaks_in_eV_(and_Mb)": {"r²SCAN, whole hole": "535.2 (1.78), 538.0 (0.70), 545.0 (0.44)", "r²SCAN, half a hole": "535.5 (2.09), 537.7 (0.94), 544.4 (0.55)", "LAK, whole hole": "535.2 (1.67), 538.0 (0.66), 545.1 (0.45)"}, "edge_eV": {"r²SCAN, whole hole": 532.85, "r²SCAN, half a hole": 532.87, "LAK, whole hole": 532.73}, "mean_energy_eV": {"r²SCAN, whole hole": 538.68, "r²SCAN, half a hole": 539.01, "LAK, whole hole": 538.63}}, "change_from_the_perfect_film_eV": {"edge": {"r²SCAN, whole hole": 0.45, "r²SCAN, half a hole": 0.24, "LAK, whole hole": 0.39}, "mean energy": {"r²SCAN, whole hole": -0.12, "r²SCAN, half a hole": -0.18, "LAK, whole hole": -0.14}}, "run_times": ["r²SCAN ground state, with core levels and field gradients, in VASP, 2 runs (167 to 168 atoms): 504 to 654 s each on 16 vCPUs (AMD EPYC, Intel Xeon).", "r²SCAN single point with a core hole, and its absorption at that density, in VASP, 2 runs (167 to 168 atoms): 2,319 to 3,672 s each on 16 vCPUs (Intel Xeon).", "r²SCAN single point with half a core hole, and its absorption at that density, in VASP, 2 runs (167 to 168 atoms): 1,955 to 1,997 s each on 16 vCPUs (AMD EPYC, Intel Xeon).", "LAK single point with a core hole, and its absorption at that density, in VASP, 2 runs (167 to 168 atoms): 1,954 to 2,026 s each on 16 vCPUs (AMD EPYC, Intel Xeon).", "LAK ground state, with core levels and field gradients, in VASP, 2 runs (167 to 168 atoms): 728 to 1,014 s each on 16 vCPUs (AMD EPYC, Intel Xeon)."]}